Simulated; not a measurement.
{"formula": "Li2In2Te3S", "space_group": "C2", "property": "orbital make-up of the electronic states", "method": {"name": "r²SCAN+rVV10, with Löwdin's projections of the states", "program": "our DFT code", "known_error": "In our tests on 61 crystals, our DFT code and VASP agreed within 0.05 eV on a centre and 1 point on a share nine times in ten, but another choice of orbitals often changes a share by 10 to 60% of itself, and typically moves a centre by 0.1 eV, or by 0.3 for an early metal's d and 0.7 for a metal's p."}, "notes": ["Our DFT code projects the states on free atoms' orbitals, made orthogonal by Löwdin's method, and our own script averages over energy, so counts and shares are approximate.", "A shell's centre is the mean energy of the middle 80% of its filled states, over all its element's atoms, and its marks are the means around their 10% and 90% points. Its count includes its share of the bonds, so a formally empty shell has one too.", "Energies are from the valence-band top, and states are counted down to −17 eV. A shell may have gaps between its marks, so its centre is a mean and needn't be a level. Weight in a distant band can pull a mark far out, and the centre too.", "The shares of the highest filled and the lowest empty state are means over any states that are degenerate with them. Those within 0.3 eV can differ, since a flatter band nearby can outweigh that state.", "The rest of the states lies in shells that aren't named, such as most elements' outer s, or in no orbital, as between the atoms. Most metals' empty p shells aren't projected on, so their neighbours' counts and shares take in part of that weight.", "These states are calculated without spin–orbit coupling, which would split In 5p and Te 5p.", "The remaining notes are on the crystal's structure and ground state.", "The gap in r²SCAN+rVV10 is typically 20 to 30% too narrow, by our tests.", "With spin–orbit coupling a gap in r²SCAN+rVV10 is usually too narrow, so it needn't be nearer the real one than the gap without."], "values": {"filled_shells": {"In 5s": {"electrons_per_atom": 1.1, "centre_eV": -5.78, "lower_mark_eV": -11.2, "upper_mark_eV": -3.9}, "In 5p": {"electrons_per_atom": 1.7, "centre_eV": null, "lower_mark_eV": null, "upper_mark_eV": -1.3}, "Te 5s": {"electrons_per_atom": 1.7, "centre_eV": -10.35, "lower_mark_eV": -10.9, "upper_mark_eV": -7.8}, "Te 5p": {"electrons_per_atom": 4.6, "centre_eV": -1.65, "lower_mark_eV": -3.9, "upper_mark_eV": -0.5}, "S 3p": {"electrons_per_atom": 4.9, "centre_eV": -2.51, "lower_mark_eV": -4.8, "upper_mark_eV": -1.2}}, "shares_within_0.3_eV_of_the_valence_band_top_percent": {"Te 5p": 86, "S 3p": 8, "In 5p": 3, "the rest": 2}, "shares_within_0.3_eV_of_the_conduction_band_bottom_percent": {"In 5s": 32, "Te 5p": 28, "Te 5s": 9, "S 3p": 6, "In 5p": 5, "the rest": 19}, "shares_of_the_highest_filled_state_percent": {"Te 5p": 84, "S 3p": 11, "In 5p": 2, "the rest": 2}, "shares_of_the_lowest_empty_state_percent": {"In 5s": 29, "Te 5p": 22, "Te 5s": 15, "S 3p": 5, "In 5p": 2, "the rest": 28}}, "structure": {"cell": {"a": 13.551, "b": 6.333, "c": 6.185, "beta": 116.08}, "sites": [["Li", "4c", 0.1083, 0, 0.8262], ["In", "4c", 0.1224, 0.4573, 0.3849], ["Te", "2a", 0, 0.7245, 0], ["Te", "4c", 0.2495, 0.7175, 0.7707], ["S", "2b", 0, 0.2335, 0.5]], "relaxed_in": "r²SCAN+rVV10", "starting_structure": "a calculated one from the Open Quantum Materials Database"}, "ground_state": {"method": "r²SCAN+rVV10", "program": "our DFT code", "energy_above_hull_meV_per_atom": 12, "magnetic_order": "none"}, "notes_on_the_results": {"notes": ["Part of In 5p lies far down, among the s bands, which pull its lower mark down to −11.0 eV, and can pull its centre too, which comes out at −4.29 eV, so neither is given as a value."]}, "run_times": {"this_property": ["Our DFT code, r²SCAN+rVV10 single point with density of states (8 atoms, 5×5×5 k-mesh, 10×10×10 k-mesh for the density of states): 59 s on 16 vCPUs (Intel Xeon)."]}}